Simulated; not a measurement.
{"material": "amorphous Ge₀.₉Ta₀.₁O₂.₀₅ on GaN", "family": "amorphous insulators on GaN and silicon carbide", "design": {"channel": "GaN", "host": "Ge", "guest": "Ta", "share": 0.1, "nitrogen": 0}, "what": "one cell of amorphous Ge₀.₉Ta₀.₁O₂.₀₅", "formula": "Ta4Ge33O76", "method": "Quenched from the melt with the learned potential PET-MAD, which also gave the vibrations, and relaxed with its cell in r²SCAN (our DFT code). The gap with vibrations is from one snapshot, so its difference from the gap at rest is noisy. A gap is at Γ. It passes over one filled level for every 20 anions, and up to as many empty ones that are spread over fewer than ten atoms. The optical permittivity is from r²SCAN in VASP.", "check_against_measurements": {"summary": "Barriers for holes were compared with 18 photoemission values from three groups, mostly of simple oxides on GaN. A change of insulator within one group's values was 0.63 eV off, against 1.03 eV for predicting no change, but among the metal oxides alone it was hardly better than predicting no change. Barriers for electrons failed the same check (1.6 eV off, no better than no change), and oxynitrides, the interface's own dipole and the other properties are unchecked.", "properties": {"barrier for holes": {"bar": "missed, with an error in a change of 0.63 eV, where 0.5 was allowed and predicting no change gives 1.03", "least_change_taken_as_resolved": "0.65 eV"}}, "failed": {"barrier for electrons": "an error in a change of 1.63 eV, against a bar of 0.50 and 1.60 for predicting no change"}}, "known_limit": "Against 12 measured cases on GaN and SiC, ten of this method's conduction edges were within about 0.8 eV, as often high as low. MgO's was about 3 eV too low, and that of an oxide of Al and Ti 1.5 eV too high. So a change in the barrier for electrons between insulators was no better than predicting none.", "caveats": ["By our own rule, a cell is partly crystallised if its cations' strongest Bragg peak is over half a perfect crystal's. Glassy ones have 0.15 to 0.4 of it, and some lie between.", "The hybrid's gaps of these glasses can miss those of real films by about 2 eV either way. Silica's is 9.9 eV against a measured 8.9 (Afanas'ev and Stesmans, 2000), and MgO's barriers on GaN are 2.3 eV for holes and 0.1 for electrons, against a measured 1.2 and 2.8 (Supardan and colleagues, 2019)."], "quench_ps": 14.1, "partly_crystallised": false, "density_g_cm3": 3.911, "optical_permittivity_zz": 2.608, "gap_ev": {"r2scan": 3.79, "hse06": 4.951, "dielectric_dependent_pbe0": 7.103, "dielectric_dependent_pbe0_with_vibrations": 6.698}, "cations": {"Ge": {"anions_around": 4.061, "median_bond_angstrom": 1.752}, "Ta": {"anions_around": 5.25, "median_bond_angstrom": 1.908}}, "largest_force_left_ev_angstrom": 0.069, "structure_from_learned_potential": {"lattice_angstrom": [[12.314, 0.0, 0.0], [0.0, 12.314, 0.0], [0.0, 0.0, 12.314]], "sites_fractional": [["O", 0.8935, 0.518, 0.9908], ["Ge", 0.4506, 0.65, 0.1092], ["Ge", 0.013, 0.7696, 0.8726], ["Ge", 0.1862, 0.3539, 0.8694], ["Ge", 0.6376, 0.8594, 0.3411], ["O", 0.7008, 0.8584, 0.6707], ["O", 0.1053, 0.8809, 0.4101], ["O", 0.4885, 0.8907, 0.6036], ["Ge", 0.8274, 0.9125, 0.6333], ["O", 0.1469, 0.8344, 0.1244], ["O", 0.5423, 0.54, 0.4856], ["O", 0.298, 0.1804, 0.5154], ["Ge", 0.937, 0.6283, 0.0649], ["O", 0.3117, 0.9376, 0.9991], ["O", 0.2939, 0.8018, 0.6842], ["O", 0.6458, 0.4421, 0.8981], ["O", 0.0943, 0.0059, 0.9808], ["O", 0.4362, 0.3463, 0.9121], ["O", 0.5425, 0.3467, 0.0968], ["Ge", 0.2012, 0.178, 0.4108], ["O", 0.1428, 0.6924, 0.2959], ["Ge", 0.8656, 0.9294, 0.377], ["Ge", 0.9805, 0.0195, 0.8968], ["Ge", 0.4789, 0.5772, 0.6068], ["O", 0.8661, 0.0567, 0.9734], ["O", 0.8653, 0.9735, 0.512], ["O", 0.7343, 0.9617, 0.3355], ["O", 0.0767, 0.6104, 0.0944], ["O", 0.2721, 0.3549, 0.7495], ["Ge", 0.4941, 0.4282, 0.4117], ["O", 0.1514, 0.7915, 0.9014], ["Ge", 0.8712, 0.667, 0.7033], ["Ge", 0.9448, 0.3893, 0.9451], ["O", 0.3456, 0.0281, 0.6829], ["O", 0.4845, 0.4827, 0.7144], ["O", 0.4606, 0.8851, 0.8369], ["O", 0.9756, 0.5946, 0.4175], ["Ta", 0.0534, 0.7316, 0.4105], ["O", 0.7815, 0.2077, 0.813], ["Ta", 0.7051, 0.6256, 0.2262], ["O", 0.9631, 0.8953, 0.8279], ["Ge", 0.4444, 0.893, 0.9794], ["O", 0.0024, 0.1229, 0.7998], ["Ge", 0.599, 0.8027, 0.5934], ["Ge", 0.534, 0.2846, 0.2267], ["O", 0.6834, 0.7776, 0.2359], ["O", 0.1944, 0.0781, 0.3025], ["O", 0.659, 0.1663, 0.9871], ["O", 0.7066, 0.4164, 0.6788], ["Ge", 0.5482, 0.2307, 0.569], ["Ge", 0.1779, 0.8934, 0.9991], ["O", 0.2234, 0.4731, 0.9404], ["O", 0.8258, 0.0253, 0.7154], ["O", 0.1449, 0.7043, 0.5345], ["O", 0.4776, 0.5466, 0.0154], ["O", 0.5089, 0.1032, 0.5237], ["Ge", 0.5573, 0.1128, 0.0676], ["O", 0.6464, 0.7821, 0.4618], ["O", 0.3375, 0.5923, 0.6024], ["O", 0.3025, 0.3655, 0.1148], ["O", 0.3221, 0.9687, 0.4565], ["O", 0.1943, 0.4694, 0.2359], ["O", 0.8934, 0.2492, 0.6242], ["O", 0.9025, 0.7918, 0.6391], ["O", 0.9345, 0.7483, 0.9894], ["O", 0.0832, 0.118, 0.4698], ["O", 0.865, 0.2872, 0.011], ["O", 0.3052, 0.646, 0.131], ["Ge", 0.2961, 0.3712, 0.2729], ["Ge", 0.3816, 0.8668, 0.3796], ["Ge", 0.5927, 0.4634, 0.0282], ["O", 0.4999, 0.2396, 0.7058], ["O", 0.4678, 0.337, 0.5186], ["O", 0.0497, 0.3452, 0.8497], ["O", 0.2423, 0.2423, 0.9393], ["O", 0.0527, 0.3911, 0.0594], ["O", 0.5434, 0.9744, 0.0412], ["Ge", 0.373, 0.0655, 0.5472], ["Ge", 0.2811, 0.7185, 0.569], ["Ge", 0.7948, 0.1795, 0.9514], ["Ta", 0.4229, 0.3562, 0.7643], ["O", 0.956, 0.0097, 0.3031], ["O", 0.8496, 0.6495, 0.1742], ["O", 0.5389, 0.629, 0.2181], ["O", 0.9111, 0.7942, 0.3764], ["O", 0.8702, 0.4123, 0.8195], ["O", 0.7658, 0.6213, 0.7903], ["O", 0.8345, 0.4024, 0.4754], ["O", 0.3678, 0.7491, 0.4583], ["O", 0.9923, 0.6619, 0.7817], ["O", 0.4241, 0.1575, 0.0409], ["Ge", 0.8824, 0.155, 0.7283], ["Ge", 0.3954, 0.8979, 0.7128], ["Ge", 0.7484, 0.4775, 0.8038], ["Ge", 0.8514, 0.5422, 0.4592], ["O", 0.5935, 0.37, 0.3255], ["O", 0.4756, 0.7687, 0.0366], ["O", 0.8381, 0.5855, 0.593], ["O", 0.6853, 0.2403, 0.545], ["O", 0.3788, 0.4687, 0.3426], ["O", 0.6908, 0.5194, 0.1133], ["Ge", 0.0829, 0.0149, 0.3679], ["Ge", 0.23, 0.7491, 0.1996], ["O", 0.3264, 0.837, 0.2536], ["O", 0.4008, 0.2645, 0.2718], ["Ge", 0.7838, 0.3346, 0.5902], ["O", 0.5874, 0.1546, 0.2021], ["Ge", 0.3573, 0.2777, 0.0157], ["Ta", 0.1642, 0.4837, 0.0878], ["O", 0.7481, 0.5752, 0.363], ["O", 0.5542, 0.6846, 0.6574], ["O", 0.1993, 0.3063, 0.357], ["O", 0.5085, 0.9139, 0.3382]]}, "structure_after_r2scan": {"lattice_angstrom": [[12.146, -0.041, 0.288], [-0.041, 12.614, 0.009], [0.288, 0.009, 12.024]], "sites_fractional": [["O", 0.8995, 0.5193, 0.9824], ["Ge", 0.4589, 0.6572, 0.1022], ["Ge", 0.0109, 0.7762, 0.8712], ["Ge", 0.1962, 0.3532, 0.8642], ["Ge", 0.644, 0.854, 0.3356], ["O", 0.6785, 0.8914, 0.668], ["O", 0.1153, 0.8733, 0.4041], ["O", 0.474, 0.8848, 0.5903], ["Ge", 0.8179, 0.9176, 0.6357], ["O", 0.1428, 0.8333, 0.128], ["O", 0.527, 0.5397, 0.4905], ["O", 0.2967, 0.1829, 0.5025], ["Ge", 0.9424, 0.624, 0.0612], ["O", 0.3113, 0.9348, 0.0028], ["O", 0.274, 0.8203, 0.6835], ["O", 0.6532, 0.4275, 0.9055], ["O", 0.0935, 0.0056, 0.9817], ["O", 0.4385, 0.3475, 0.9081], ["O", 0.5311, 0.3487, 0.1057], ["Ge", 0.1955, 0.1729, 0.4032], ["O", 0.1514, 0.6883, 0.2964], ["Ge", 0.8709, 0.9241, 0.3725], ["Ge", 0.982, 0.022, 0.896], ["Ge", 0.4767, 0.5886, 0.6191], ["O", 0.8672, 0.0653, 0.9769], ["O", 0.8684, 0.9696, 0.5097], ["O", 0.7412, 0.9553, 0.3265], ["O", 0.083, 0.6105, 0.0878], ["O", 0.2877, 0.3499, 0.7418], ["Ge", 0.4772, 0.4219, 0.434], ["O", 0.1505, 0.7973, 0.8982], ["Ge", 0.8654, 0.6651, 0.7076], ["Ge", 0.9494, 0.3915, 0.9388], ["O", 0.343, 0.0365, 0.6781], ["O", 0.4896, 0.4937, 0.724], ["O", 0.4569, 0.8906, 0.8275], ["O", 0.9772, 0.5942, 0.409], ["Ta", 0.0546, 0.7286, 0.4113], ["O", 0.7897, 0.21, 0.8109], ["Ta", 0.7056, 0.619, 0.2327], ["O", 0.959, 0.8988, 0.8311], ["Ge", 0.4467, 0.8955, 0.9747], ["O", 0.0115, 0.1208, 0.7939], ["Ge", 0.5944, 0.811, 0.5933], ["Ge", 0.5198, 0.2813, 0.2361], ["O", 0.6941, 0.7694, 0.2324], ["O", 0.1994, 0.0764, 0.2914], ["O", 0.6601, 0.1747, 0.9952], ["O", 0.7088, 0.4068, 0.6781], ["Ge", 0.5574, 0.224, 0.5768], ["Ge", 0.1748, 0.8946, 0.9999], ["O", 0.232, 0.47, 0.9358], ["O", 0.8321, 0.027, 0.7185], ["O", 0.1351, 0.7043, 0.543], ["O", 0.4893, 0.5511, 0.0124], ["O", 0.51, 0.1094, 0.5152], ["Ge", 0.5516, 0.115, 0.0694], ["O", 0.6528, 0.7837, 0.4618], ["O", 0.3348, 0.612, 0.6245], ["O", 0.2991, 0.3674, 0.117], ["O", 0.3234, 0.9738, 0.4482], ["O", 0.1887, 0.4726, 0.2402], ["O", 0.9029, 0.2443, 0.6143], ["O", 0.8722, 0.7897, 0.6425], ["O", 0.9322, 0.7454, 0.9928], ["O", 0.0849, 0.1001, 0.4706], ["O", 0.8684, 0.2918, 0.0096], ["O", 0.3112, 0.6524, 0.1235], ["Ge", 0.2801, 0.3704, 0.2809], ["Ge", 0.3808, 0.867, 0.3758], ["Ge", 0.5935, 0.4593, 0.0358], ["O", 0.519, 0.23, 0.7199], ["O", 0.4707, 0.3378, 0.5549], ["O", 0.0587, 0.3468, 0.8423], ["O", 0.2421, 0.2444, 0.9405], ["O", 0.0528, 0.396, 0.0579], ["O", 0.5413, 0.9808, 0.0353], ["Ge", 0.3706, 0.0715, 0.5373], ["Ge", 0.2719, 0.7266, 0.5755], ["Ge", 0.798, 0.1855, 0.953], ["Ta", 0.4395, 0.3564, 0.7553], ["O", 0.9675, 0.9986, 0.294], ["O", 0.8534, 0.6353, 0.1782], ["O", 0.5383, 0.6355, 0.2172], ["O", 0.9138, 0.7915, 0.3774], ["O", 0.8786, 0.4126, 0.8104], ["O", 0.7595, 0.6112, 0.7969], ["O", 0.8444, 0.4015, 0.471], ["O", 0.3554, 0.7515, 0.4537], ["O", 0.9909, 0.6732, 0.7763], ["O", 0.42, 0.1606, 0.0401], ["Ge", 0.8919, 0.1534, 0.7231], ["Ge", 0.3839, 0.9069, 0.7077], ["Ge", 0.7518, 0.4696, 0.8025], ["Ge", 0.8541, 0.539, 0.4597], ["O", 0.5752, 0.3599, 0.342], ["O", 0.4862, 0.773, 0.0253], ["O", 0.8508, 0.5772, 0.5987], ["O", 0.694, 0.2378, 0.5368], ["O", 0.3561, 0.4533, 0.3726], ["O", 0.6899, 0.5078, 0.1262], ["Ge", 0.092, 0.0036, 0.3619], ["Ge", 0.2341, 0.7525, 0.1955], ["O", 0.331, 0.8404, 0.2452], ["O", 0.3817, 0.2631, 0.2773], ["Ge", 0.7923, 0.3288, 0.5862], ["O", 0.5726, 0.1542, 0.2087], ["Ge", 0.3572, 0.28, 0.0158], ["Ta", 0.1669, 0.4831, 0.0864], ["O", 0.7431, 0.5729, 0.3746], ["O", 0.5609, 0.6917, 0.6601], ["O", 0.1737, 0.2982, 0.3527], ["O", 0.5139, 0.9064, 0.3326]]}, "run_times": ["r²SCAN and HSE06 on the channel's crystal in our DFT code (4 atoms): 11 s on 16 vCPUs (Intel Xeon).", "melt, quench and vibrations of the glass with PET-MAD, 6 runs (113 atoms): 2,566 to 3,112 s each on 4 vCPUs (AMD EPYC).", "r²SCAN relaxation of the glass in our DFT code, 6 runs (113 atoms): 136 to 574 s each on 16 vCPUs (AMD EPYC, Intel Xeon).", "levels of the glass in our DFT code, once with HSE06 and twice with dielectric-dependent PBE0, 6 runs (113 atoms): 417 to 1,131 s each on 16 vCPUs (AMD EPYC, Intel Xeon).", "melt and quench of the insulator on the channel with PET-MAD, 10 runs (296 atoms): 985 to 4,367 s each on 16 vCPUs (AMD EPYC, Intel Xeon).", "r²SCAN relaxation of the stack in our DFT code, 10 runs (386 atoms): 603 to 1,067 s each on 16 vCPUs (Intel Xeon)."]}